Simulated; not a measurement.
{"series": "Guests making the same hops into vacancies of amorphous TaC: hop 4, between sites of Ta", "what_changes": "the guest", "about": "These values are gathered from the members' own records, and the series may have further members that aren't given here. A pair of members is compared in the methods that have both. The methods disagree on it if two put it in opposite orders, each by more than any stated margin, and it's otherwise too close to tell if one is within that margin. Signs are counted likewise. A percentage is null where the mean size is within the margin. Agreement between methods doesn't show that they're right.", "quantities": [{"quantity": "the energy of putting the guest on that site, against both elements, in eV", "methods_and_checks": ["Plane-wave PAW DFT, on paths that a learned potential proposed, in cells of 100 to 120 atoms that learned potentials quenched. The other methods are single points on them, and PBEsol's and RPBE's are scaled to their own volumes. This sort of host hasn't been checked. In metallic glasses, changes between guests in the main method's mean activation over the host's own atom missed those in measured activation energies of diffusion by 105% of their size. Sites differ, and one guest's barriers in one host scatter by a median 60% of their mean."], "members": [{"member": "Li", "r²SCAN": 1.43, "PBEsol": 1.84, "RPBE": 1.4}, {"member": "Be", "r²SCAN": 2.72, "PBEsol": 3.11, "RPBE": 2.6}, {"member": "B", "note": "With no vacancy beside it, the guest slid 1.3 Å off the site.", "r²SCAN": 2.69, "PBEsol": 3.22, "RPBE": 2.6}, {"member": "Na", "r²SCAN": 2.21, "PBEsol": 2.69, "RPBE": 2.34}, {"member": "Mg", "r²SCAN": 1.47, "PBEsol": 1.75, "RPBE": 1.46}, {"member": "Al", "r²SCAN": 2.2, "PBEsol": 2.35, "RPBE": 2.09}, {"member": "Si", "r²SCAN": 3.0, "PBEsol": 3.03, "RPBE": 2.81}, {"member": "P", "note": "With no vacancy beside it, the guest slid 1.0 Å off the site.", "r²SCAN": 2.57, "PBEsol": 2.77, "RPBE": 2.54}, {"member": "K", "r²SCAN": 3.96, "PBEsol": 4.19, "RPBE": 4.16}, {"member": "Ti", "r²SCAN": -0.49, "PBEsol": -0.38, "RPBE": -0.42}, {"member": "V", "r²SCAN": 0.58, "PBEsol": 0.71, "RPBE": 0.58}, {"member": "Cr"}, {"member": "Mn"}, {"member": "Fe"}, {"member": "Co"}, {"member": "Ni"}, {"member": "Cu", "r²SCAN": 2.51, "PBEsol": 2.85, "RPBE": 2.38}, {"member": "Zn", "r²SCAN": 2.67, "PBEsol": 2.99, "RPBE": 2.56}, {"member": "Ga", "r²SCAN": 2.92, "PBEsol": 3.08, "RPBE": 2.78}, {"member": "Ge", "r²SCAN": 3.4, "PBEsol": 3.39, "RPBE": 3.15}, {"member": "Y", "r²SCAN": -0.44, "PBEsol": -0.43, "RPBE": -0.39}, {"member": "Zr", "r²SCAN": -0.91, "PBEsol": -0.87, "RPBE": -0.85}, {"member": "Nb", "r²SCAN": -0.18, "PBEsol": -0.14, "RPBE": -0.16}, {"member": "Mo", "r²SCAN": 0.88, "PBEsol": 0.84, "RPBE": 0.8}, {"member": "Ru", "r²SCAN": 1.5, "PBEsol": 1.8, "RPBE": 1.42}, {"member": "Rh", "r²SCAN": 1.11, "PBEsol": 1.47, "RPBE": 1.05}, {"member": "Pd", "r²SCAN": 1.47, "PBEsol": 1.74, "RPBE": 1.38}, {"member": "Ag", "r²SCAN": 2.86, "PBEsol": 3.08, "RPBE": 2.76}, {"member": "In", "r²SCAN": 3.28, "PBEsol": 3.48, "RPBE": 3.31}, {"member": "Sn", "PBEsol": 3.74, "RPBE": 3.55}, {"member": "Sb", "r²SCAN": 3.13, "PBEsol": 3.17, "RPBE": 3.06}, {"member": "La", "r²SCAN": 1.08, "PBEsol": 1.0, "RPBE": 0.94}, {"member": "Hf", "r²SCAN": -0.74, "PBEsol": -0.7, "RPBE": -0.66}, {"member": "W", "r²SCAN": 1.29, "PBEsol": 1.17, "RPBE": 1.16}, {"member": "Re", "r²SCAN": 1.7, "PBEsol": 1.66, "RPBE": 1.6}, {"member": "Ir", "r²SCAN": 1.4, "PBEsol": 1.78, "RPBE": 1.35}, {"member": "Pt", "r²SCAN": 1.31, "PBEsol": 1.67, "RPBE": 1.27}, {"member": "Au", "r²SCAN": 2.67, "PBEsol": 2.88, "RPBE": 2.55}, {"member": "Bi", "r²SCAN": 4.23, "PBEsol": 4.14, "RPBE": 4.05}]}, {"quantity": "the guest's binding to the vacancy, positive where they attract, in eV", "methods_and_checks": ["Plane-wave PAW DFT, on paths that a learned potential proposed, in cells of 100 to 120 atoms that learned potentials quenched. The other methods are single points on them, and PBEsol's and RPBE's are scaled to their own volumes. This sort of host hasn't been checked. In metallic glasses, changes between guests in the main method's mean activation over the host's own atom missed those in measured activation energies of diffusion by 105% of their size. Sites differ, and one guest's barriers in one host scatter by a median 60% of their mean."], "members": [{"member": "Li", "note": "The pair falls from its start with hardly any barrier, so that is no resting place."}, {"member": "Be", "note": "The guest's places with and without the vacancy are 1.7 Å apart, so the difference between two sites might count as binding."}, {"member": "B", "note": "Its record lists a doubt.", "r²SCAN": -0.02, "PBEsol": 0.06, "RPBE": 0.05}, {"member": "Na", "r²SCAN": 0.51, "PBEsol": 0.63, "RPBE": 0.58}, {"member": "Mg", "note": "The pair falls from its start with hardly any barrier, so that is no resting place."}, {"member": "Al", "note": "The guest's places with and without the vacancy are 1.1 Å apart, so the difference between two sites might count as binding."}, {"member": "Si", "note": "Its record lists a doubt.", "r²SCAN": 0.57, "PBEsol": 0.47, "RPBE": 0.54}, {"member": "P", "r²SCAN": 0.67, "PBEsol": 0.71, "RPBE": 0.7}, {"member": "K", "note": "Its record lists a doubt.", "r²SCAN": 1.15, "PBEsol": 1.26, "RPBE": 1.18}, {"member": "Ti", "PBEsol": -0.1}, {"member": "V", "PBEsol": -0.18}, {"member": "Cr"}, {"member": "Mn"}, {"member": "Fe"}, {"member": "Co"}, {"member": "Ni"}, {"member": "Cu", "note": "The guest's places with and without the vacancy are 1.5 Å apart, so the difference between two sites might count as binding."}, {"member": "Zn", "note": "The guest's places with and without the vacancy are 1.1 Å apart, so the difference between two sites might count as binding."}, {"member": "Ga", "note": "Its record lists a doubt.", "r²SCAN": 0.9, "PBEsol": 0.79, "RPBE": 0.79}, {"member": "Ge", "r²SCAN": 0.81, "PBEsol": 0.69, "RPBE": 0.75}, {"member": "Y", "r²SCAN": 0.7, "PBEsol": 0.59, "RPBE": 0.61}, {"member": "Zr", "r²SCAN": 0.28, "PBEsol": 0.2, "RPBE": 0.21}, {"member": "Nb", "r²SCAN": -0.06, "PBEsol": -0.05, "RPBE": -0.06}, {"member": "Mo", "r²SCAN": -0.14, "RPBE": -0.11}, {"member": "Ru", "r²SCAN": -0.26, "PBEsol": 0.0, "RPBE": -0.17}, {"member": "Rh", "r²SCAN": -0.36, "PBEsol": -0.2, "RPBE": -0.26}, {"member": "Pd", "note": "The guest's places with and without the vacancy are 1.2 Å apart, so the difference between two sites might count as binding."}, {"member": "Ag", "r²SCAN": 0.45, "PBEsol": 0.43, "RPBE": 0.46}, {"member": "In", "r²SCAN": 1.14, "PBEsol": 1.03, "RPBE": 1.05}, {"member": "Sn", "note": "Its record lists a doubt.", "PBEsol": 1.45, "RPBE": 1.34}, {"member": "Sb", "r²SCAN": 0.4, "PBEsol": 0.46, "RPBE": 0.42}, {"member": "La", "r²SCAN": 1.43, "PBEsol": 1.34, "RPBE": 1.24}, {"member": "Hf", "r²SCAN": 0.43, "PBEsol": 0.33, "RPBE": 0.37}, {"member": "W", "r²SCAN": -0.07, "PBEsol": -0.01, "RPBE": -0.04}, {"member": "Re", "note": "Its record lists a doubt.", "r²SCAN": -0.12, "PBEsol": -0.05, "RPBE": -0.07}, {"member": "Ir", "note": "Its record lists a doubt.", "r²SCAN": -0.34, "PBEsol": -0.18, "RPBE": -0.24}, {"member": "Pt", "note": "The guest's places with and without the vacancy are 1.2 Å apart, so the difference between two sites might count as binding."}, {"member": "Au", "note": "The guest's places with and without the vacancy are 1.2 Å apart, so the difference between two sites might count as binding."}, {"member": "Bi", "r²SCAN": 1.13, "PBEsol": 1.14, "RPBE": 1.09}]}, {"quantity": "the hop's barrier, in eV", "methods_and_checks": ["Plane-wave PAW DFT, on paths that a learned potential proposed, in cells of 100 to 120 atoms that learned potentials quenched. The other methods are single points on them, and PBEsol's and RPBE's are scaled to their own volumes. This sort of host hasn't been checked. In metallic glasses, changes between guests in the main method's mean activation over the host's own atom missed those in measured activation energies of diffusion by 105% of their size. Sites differ, and one guest's barriers in one host scatter by a median 60% of their mean."], "members": [{"member": "Li", "note": "The guest hardly rests at its start, as its path rises by under 0.05 eV, on the band or in the single points."}, {"member": "Be", "note": "The guest hardly rests at its start, as its path rises by under 0.05 eV, on the band or in the single points."}, {"member": "B", "note": "Its record lists a doubt.", "r²SCAN": 1.48, "PBEsol": 1.35, "RPBE": 1.4}, {"member": "Na", "r²SCAN": 0.32, "PBEsol": 0.23, "RPBE": 0.29}, {"member": "Mg", "note": "The guest hardly rests at its start, as its path rises by under 0.05 eV, on the band or in the single points."}, {"member": "Al", "note": "Its record lists a doubt.", "r²SCAN": 0.34, "PBEsol": 0.06, "RPBE": 0.25}, {"member": "Si", "note": "Its record lists a doubt.", "r²SCAN": 0.66, "PBEsol": 0.43, "RPBE": 0.61}, {"member": "P", "r²SCAN": 0.84, "PBEsol": 0.73, "RPBE": 0.75}, {"member": "K", "note": "Its record lists a doubt.", "r²SCAN": 0.39, "PBEsol": 0.33, "RPBE": 0.38}, {"member": "Ti", "r²SCAN": 0.96, "PBEsol": 1.09, "RPBE": 0.92}, {"member": "V", "r²SCAN": 0.75, "PBEsol": 1.11, "RPBE": 0.84}, {"member": "Cr"}, {"member": "Mn"}, {"member": "Fe"}, {"member": "Co"}, {"member": "Ni"}, {"member": "Cu", "note": "From both sites the guest relaxed to within 1 Å of one place, so it makes no hop between them."}, {"member": "Zn", "note": "From both sites the guest relaxed to within 1 Å of one place, so it makes no hop between them."}, {"member": "Ga", "note": "From both sites the guest relaxed to within 1 Å of one place, so it makes no hop between them."}, {"member": "Ge", "r²SCAN": 0.63, "PBEsol": 0.39, "RPBE": 0.53}, {"member": "Y", "r²SCAN": 1.09, "PBEsol": 1.03, "RPBE": 1.06}, {"member": "Zr", "r²SCAN": 1.52, "PBEsol": 1.6}, {"member": "Nb", "r²SCAN": 1.58, "PBEsol": 1.8, "RPBE": 1.55}, {"member": "Mo", "r²SCAN": 1.47, "PBEsol": 1.75, "RPBE": 1.46}, {"member": "Ru", "r²SCAN": 0.83, "PBEsol": 0.94, "RPBE": 0.84}, {"member": "Rh", "r²SCAN": 0.77, "PBEsol": 0.73, "RPBE": 0.78}, {"member": "Pd", "note": "Its record lists a doubt.", "r²SCAN": 0.94, "PBEsol": 0.9, "RPBE": 0.9}, {"member": "Ag", "note": "From both sites the guest relaxed to within 1 Å of one place, so it makes no hop between them."}, {"member": "In", "note": "From both sites the guest relaxed to within 1 Å of one place, so it makes no hop between them."}, {"member": "Sn", "note": "Its record lists a doubt.", "r²SCAN": 1.09, "PBEsol": 0.91, "RPBE": 0.91}, {"member": "Sb", "r²SCAN": 0.79, "PBEsol": 0.49, "RPBE": 0.64}, {"member": "La", "r²SCAN": 0.64, "PBEsol": 0.62, "RPBE": 0.68}, {"member": "Hf", "r²SCAN": 1.53, "PBEsol": 1.61}, {"member": "Ta", "r²SCAN": 1.77, "PBEsol": 1.96, "RPBE": 1.72}, {"member": "W", "r²SCAN": 1.75, "PBEsol": 2.02, "RPBE": 1.73}, {"member": "Re", "note": "Its record lists a doubt.", "r²SCAN": 1.27, "PBEsol": 1.66, "RPBE": 1.33}, {"member": "Ir", "note": "Its record lists a doubt.", "r²SCAN": 0.4, "PBEsol": 0.35, "RPBE": 0.39}, {"member": "Pt", "note": "Its record lists a doubt.", "r²SCAN": 1.26, "PBEsol": 1.13, "RPBE": 1.17}, {"member": "Au", "note": "From both sites the guest relaxed to within 1 Å of one place, so it makes no hop between them."}, {"member": "Bi", "note": "From both sites the guest relaxed to within 1 Å of one place, so it makes no hop between them."}]}, {"quantity": "the energy of forming the vacancy beside the guest and making the hop, over that for the host's own atom, in eV", "methods_and_checks": ["Plane-wave PAW DFT, on paths that a learned potential proposed, in cells of 100 to 120 atoms that learned potentials quenched. The other methods are single points on them, and PBEsol's and RPBE's are scaled to their own volumes. This sort of host hasn't been checked. In metallic glasses, changes between guests in the main method's mean activation over the host's own atom missed those in measured activation energies of diffusion by 105% of their size. Sites differ, and one guest's barriers in one host scatter by a median 60% of their mean."], "members": [{"member": "Li", "note": "The guest hardly rests at its start, as its path rises by under 0.05 eV, on the band or in the single points."}, {"member": "Be", "note": "The guest hardly rests at its start, as its path rises by under 0.05 eV, on the band or in the single points."}, {"member": "B", "note": "Its record lists a doubt.", "r²SCAN": -0.27, "PBEsol": -0.67, "RPBE": -0.37}, {"member": "Na", "r²SCAN": -1.96, "PBEsol": -2.35, "RPBE": -2.0}, {"member": "Mg", "note": "The guest hardly rests at its start, as its path rises by under 0.05 eV, on the band or in the single points."}, {"member": "Al", "note": "The guest's places with and without the vacancy are 1.1 Å apart, so the difference between two sites might count as binding."}, {"member": "Si", "note": "Its record lists a doubt.", "r²SCAN": -1.67, "PBEsol": -2.0, "RPBE": -1.65}, {"member": "P", "r²SCAN": -1.59, "PBEsol": -1.94, "RPBE": -1.66}, {"member": "K", "note": "Its record lists a doubt.", "r²SCAN": -2.52, "PBEsol": -2.88, "RPBE": -2.52}, {"member": "Ti", "r²SCAN": -0.72, "PBEsol": -0.76, "RPBE": -0.72}, {"member": "V", "r²SCAN": -0.87, "PBEsol": -0.66, "RPBE": -0.72}, {"member": "Cr"}, {"member": "Mn"}, {"member": "Fe"}, {"member": "Co"}, {"member": "Ni"}, {"member": "Cu", "note": "From both sites the guest relaxed to within 1 Å of one place, so it makes no hop between them."}, {"member": "Zn", "note": "From both sites the guest relaxed to within 1 Å of one place, so it makes no hop between them."}, {"member": "Ga", "note": "From both sites the guest relaxed to within 1 Å of one place, so it makes no hop between them."}, {"member": "Ge", "r²SCAN": -1.95, "PBEsol": -2.26, "RPBE": -1.93}, {"member": "Y", "r²SCAN": -1.37, "PBEsol": -1.52, "RPBE": -1.26}, {"member": "Zr", "r²SCAN": -0.52, "PBEsol": -0.56, "RPBE": -0.48}, {"member": "Nb", "r²SCAN": -0.13, "PBEsol": -0.1, "RPBE": -0.11}, {"member": "Mo", "PBEsol": -0.12}, {"member": "Ru", "r²SCAN": -0.67, "PBEsol": -1.01, "RPBE": -0.71}, {"member": "Rh", "r²SCAN": -0.64, "PBEsol": -1.02, "RPBE": -0.68}, {"member": "Pd", "note": "The guest's places with and without the vacancy are 1.2 Å apart, so the difference between two sites might count as binding."}, {"member": "Ag", "note": "From both sites the guest relaxed to within 1 Å of one place, so it makes no hop between them."}, {"member": "In", "note": "From both sites the guest relaxed to within 1 Å of one place, so it makes no hop between them."}, {"member": "Sn", "note": "Its record lists a doubt.", "r²SCAN": -2.12, "PBEsol": -2.5, "RPBE": -2.15}, {"member": "Sb", "r²SCAN": -1.37, "PBEsol": -1.93, "RPBE": -1.5}, {"member": "La", "r²SCAN": -2.56, "PBEsol": -2.68, "RPBE": -2.28}, {"member": "Hf", "r²SCAN": -0.66, "PBEsol": -0.68, "RPBE": -0.64}, {"member": "W", "r²SCAN": 0.05, "PBEsol": 0.07, "RPBE": 0.05}, {"member": "Re", "note": "Its record lists a doubt.", "r²SCAN": -0.38, "PBEsol": -0.24, "RPBE": -0.31}, {"member": "Ir", "note": "Its record lists a doubt.", "r²SCAN": -1.02, "PBEsol": -1.42, "RPBE": -1.09}, {"member": "Pt", "note": "The guest's places with and without the vacancy are 1.2 Å apart, so the difference between two sites might count as binding."}, {"member": "Au", "note": "From both sites the guest relaxed to within 1 Å of one place, so it makes no hop between them."}, {"member": "Bi", "note": "From both sites the guest relaxed to within 1 Å of one place, so it makes no hop between them."}]}]}